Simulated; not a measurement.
{"material": "amorphous Sb₂₅Ge₁₃Se₃₇Te₂₅", "nominal_atomic_percent": {"Ge": 13.0, "Sb": 25.0, "Se": 37.0, "Te": 25.0}, "how_its_cells_were_made": "A learned potential (a NEP) cooled 6 melts of about 100 atoms (starting temperature 1200 K) at 0.7 K/ps, under 0.3 GPa, and another, PET-MAD, annealed them. VASP, in r²SCAN+rVV10 without spin, then relaxed each glass's atoms and volume at 0 K. The melts were cooled under a load, which was chosen to bring six trial glasses near their measured densities. So fast a quench leaves more disorder than a real glass has, and the composition may really crystallise or unmix.", "cell": "Number 1 of 6. One cell's values scatter about the glass's.", "atoms_in_the_cell": {"Ge": 13, "Sb": 24, "Se": 36, "Te": 24}, "structure": {"method": "A learned potential's quench, last relaxed in r²SCAN+rVV10 by our DFT code.", "cubic_cell_side_angstrom": 14.59, "positions_angstrom": {"Ge": [[10.56, 9.83, 3.09], [6.59, 12.98, 13.38], [4.85, 1.4, 11.97], [1.46, 12.8, 9.67], [4.43, 4.65, 10.02], [8.4, 2.0, 4.85], [6.53, 3.49, 3.36], [3.52, 10.57, 11.9], [12.97, 4.25, 13.58], [3.36, 9.34, 4.11], [5.29, 1.22, 6.72], [11.56, 4.37, 10.28], [0.74, 1.25, 4.63]], "Sb": [[12.97, 3.44, 6.89], [8.65, 1.51, 8.73], [8.57, 12.8, 6.15], [12.15, 7.33, 7.61], [0.63, 12.9, 2.26], [0.69, 6.84, 10.49], [6.34, 4.63, 14.17], [13.33, 4.89, 2.86], [1.71, 3.27, 11.92], [13.9, 9.12, 4.91], [2.2, 9.8, 7.63], [9.41, 11.62, 10.47], [12.36, 1.49, 2.23], [6.83, 9.33, 3.69], [8.72, 9.36, 14.39], [13.15, 14.21, 8.69], [3.6, 0.78, 2.85], [6.36, 7.53, 11.63], [12.91, 11.32, 11.78], [4.27, 5.36, 6.19], [8.05, 9.11, 7.57], [9.17, 6.3, 2.85], [8.66, 0.94, 0.05], [12.17, 12.06, 14.52]], "Se": [[10.65, 9.81, 11.86], [11.07, 8.79, 1.02], [12.32, 11.08, 4.08], [0.83, 0.49, 9.6], [3.45, 5.27, 12.1], [10.42, 5.55, 8.6], [8.87, 13.27, 12.83], [11.96, 5.46, 0.72], [0.86, 2.68, 6.49], [1.35, 2.15, 2.54], [9.89, 8.19, 4.68], [6.59, 5.62, 9.8], [13.15, 0.31, 4.42], [9.98, 3.25, 11.66], [0.63, 4.01, 14.18], [14.2, 11.84, 8.42], [7.16, 2.92, 7.07], [2.97, 1.57, 13.39], [4.15, 8.72, 6.33], [1.39, 10.73, 4.52], [11.7, 13.55, 10.85], [4.32, 2.94, 5.11], [4.8, 10.86, 3.03], [7.24, 5.63, 4.44], [6.44, 14.34, 0.76], [6.66, 10.92, 6.31], [6.83, 2.51, 12.59], [5.23, 13.71, 11.52], [14.13, 5.78, 7.02], [2.41, 14.19, 4.94], [7.14, 7.84, 1.41], [2.81, 5.06, 8.32], [12.56, 5.87, 11.85], [13.43, 8.46, 9.55], [13.26, 2.93, 9.52], [4.28, 2.25, 9.81]], "Te": [[4.48, 3.94, 1.56], [3.61, 12.16, 8.35], [13.76, 14.46, 0.16], [8.83, 6.95, 12.74], [14.54, 10.69, 0.68], [9.97, 0.08, 2.53], [11.02, 4.37, 4.32], [7.32, 13.61, 8.57], [3.09, 13.21, 1.05], [6.84, 9.93, 10.03], [10.38, 0.89, 6.63], [8.54, 3.75, 1.15], [11.83, 1.98, 12.9], [10.41, 10.6, 7.78], [5.81, 10.62, 13.95], [2.83, 8.81, 13.81], [13.94, 7.67, 2.56], [1.96, 5.96, 4.65], [1.37, 12.27, 12.18], [3.01, 8.48, 9.99], [3.51, 7.15, 2.73], [8.5, 11.39, 2.69], [6.63, 14.45, 4.64], [0.31, 8.06, 13.02]]}}, "density": {"method": "The volume that VASP's r²SCAN+rVV10 gave after the learned potential's quench.", "known_error": "It was about 4% under the measured density in 32 chalcogenide glasses and films.", "g_per_cm3": 5.22}, "thermal_conductivity": {"method": "Calculated by the harmonic theory of Allen and Feldman, in r²SCAN+rVV10 without spin, by our plane-wave PAW DFT code. That relaxed the cell's atoms again at its volume, to 0.003 eV/Å, and found its force constants by perturbation theory, at 300 eV and Γ. They were interpolated to 4×4×4 wavevectors, with the long-ranged forces of the Born charges. A mode's diffusivity sums its couplings to the others by the heat flux, and we gave that sum's delta function a Gaussian's standard deviation of 0.33 meV, which is four spacings of the lower half of the modes. The modes have Bose–Einstein statistics, and the structure is frozen at every temperature. Anharmonicity, the long free paths of sound waves, any electrons' heat and a film's interfaces are left out.", "known_error": "It usually reads low, and it failed its check on changes. For about 35 chalcogenide glasses and films at room temperature, it gave a median of about 0.75 of the measured value, and 0.6 to 1.15 for eight in ten. Most bulk selenides read about 0.7, as did Ge₂Sb₂Te₅, the best-measured film, while one laboratory's films and two Te-rich glasses mostly read high. It followed the changes among bulk Ge–Ga–Se glasses, but among like tellurides it did worse than assuming none. Other temperatures are unchecked, and many such glasses soften or crystallise below 600 K.", "cautions": ["Some of these results are doubtful; see the notes after them."], "at_300_k_w_per_m_k": 0.148, "along_x_y_and_z_at_300_k_w_per_m_k": [0.151, 0.151, 0.142], "by_temperature_w_per_m_k": {"100 K": 0.136, "150 K": 0.143, "200 K": 0.146, "250 K": 0.147, "300 K": 0.148, "400 K": 0.149, "500 K": 0.149, "600 K": 0.149}, "notes_on_the_results": {"cautions": ["In this cell, some interpolated modes away from Γ are imaginary, and are left out."]}}, "dielectric_response": {"method": "Perturbation theory in r²SCAN+rVV10 by our DFT code, on one shifted k-point, with the ions' part from the harmonic modes at Γ. One soft mode can dominate that part in a cell.", "known_error": "These weren't checked against measurements, and defect levels in a quenched cell's gap can inflate them. In 99 chalcogenide cells the electronic constant was a median 6% above that of a method in VASP, and the static one 9%. In this cell, the program warned that the k-points may be too few for this response.", "electronic_dielectric_constant": 11.4, "static_dielectric_constant": 25.6, "mean_born_charges_e": {"Ge": 2.5, "Sb": 2.99, "Se": -1.96, "Te": -1.4}}, "run_times": ["r²SCAN+rVV10 relaxation, perturbation theory with a field and Allen–Feldman sums in our DFT code (97 atoms): 1,059 s on 16 vCPUs (AMD EPYC)."]}